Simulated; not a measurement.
{"formula": "K2ZnTe2", "space_group": "Ibam", "property": "Seebeck coefficient against doping and temperature", "of": {"carriers": "electrons"}, "method": {"name": "Boltzmann equation at a constant relaxation time, on HSE06's bands with spin–orbit coupling, as our own script fitted them to its levels and r²SCAN's", "program": "The DFT code and BoltzTraP2 26.3.1", "known_error": "In our only tests with gaps over 1 eV in r²SCAN, on three oxides and TiCoSb, whose gaps reach 2.2 eV, it fell short of all 14 measured coefficients, typically by a third."}, "notes": ["BoltzTraP2 interpolated the bands from 133 k-points that symmetry leaves distinct, and misses further points near the edges by about 2 meV.", "Each mass is that of one parabolic band with as many electrons and the same conductivity or Seebeck coefficient.", "The values without an axis are for grains of all orientations side by side.", "While one sign of carrier conducts, the coefficient depends on how the relaxation time changes with energy, and not on its length. The second set of values has scattering in proportion to the density of states, which in doped crystals missed measurements by more, nearly always falling short, and sometimes had the wrong sign.", "Doping only moves the Fermi level in the static crystal's bands, which is crude at 10²¹ per cm³. Phonon drag and polarons are left out, and whether the crystal can be so doped or so heated isn't calculated.", "The remaining notes are on the crystal's structure and ground state.", "The gap in r²SCAN+rVV10 is typically 20 to 30% too narrow, by our tests.", "With spin–orbit coupling a gap in r²SCAN+rVV10 is usually too narrow, so it needn't be nearer the real one than the gap without."], "structure": {"cell": {"a": 7.217, "b": 13.979, "c": 6.883}, "sites": [["K", "8j", 0.1841, 0.359, 0], ["Zn", "4a", 0, 0, 0.25], ["Te", "8j", 0.1959, 0.1076, 0]], "relaxed_in": "r²SCAN+rVV10", "starting_structure": "a calculated one from the Materials Project"}, "values": {"net_doping_per_cm3": [1e+18, 1e+19, 1e+20, 1e+21], "seebeck_coefficient_microvolt_per_K": {"300 K": [-507, -310, -127, -51], "600 K": [-595, -397, -208, -87], "900 K": [-656, -458, -266, -111]}, "seebeck_coefficient_with_scattering_by_density_of_states_microvolt_per_K": {"300 K": [-472, -276, -98, -2], "600 K": [-546, -349, -157, -18], "900 K": [-592, -394, -200, -44]}, "seebeck_coefficient_by_axis_microvolt_per_K": {"a": {"300 K": [-503, -306, -125, -34], "600 K": [-585, -388, -197, -61], "900 K": [-637, -439, -245, -85]}, "b": {"300 K": [-500, -302, -118, -30], "600 K": [-576, -379, -187, -55], "900 K": [-627, -429, -235, -76]}, "c": {"300 K": [-548, -351, -159, -81], "600 K": [-655, -457, -266, -129], "900 K": [-726, -528, -332, -150]}}, "conductivity_over_relaxation_time_1e18_per_ohm_m_s": {"300 K": [0.033, 0.33, 3.3, 28], "600 K": [0.032, 0.32, 3.1, 28], "900 K": [0.03, 0.3, 2.9, 26]}, "conductivity_over_relaxation_time_by_axis_1e18_per_ohm_m_s": {"a": {"300 K": [0.035, 0.35, 3.4, 24], "600 K": [0.032, 0.32, 3.1, 22], "900 K": [0.028, 0.28, 2.7, 20]}, "b": {"300 K": [0.052, 0.51, 4.8, 28], "600 K": [0.045, 0.45, 4.2, 26], "900 K": [0.038, 0.37, 3.6, 23]}, "c": {"300 K": [0.013, 0.13, 1.6, 33], "600 K": [0.018, 0.19, 2.0, 35], "900 K": [0.024, 0.24, 2.5, 34]}}, "fermi_level_above_the_conduction_band_bottom_eV": {"300 K": [-0.09, -0.03, 0.06, 0.29], "600 K": [-0.23, -0.11, 0.02, 0.27], "900 K": [-0.4, -0.22, -0.03, 0.25]}, "conductivity_mass_in_electron_masses": {"300 K": [0.84, 0.84, 0.86, 0.99], "600 K": [0.88, 0.88, 0.9, 1.0], "900 K": [0.94, 0.94, 0.96, 1.1]}, "seebeck_mass_in_electron_masses": {"300 K": [1.1, 1.1, 1.0, 1.7], "600 K": [1.1, 1.1, 1.1, 1.5], "900 K": [1.2, 1.2, 1.2, 1.4]}, "highest_power_factor_over_relaxation_time_1e10_W_per_m_K2_s": {"300 K": 7.4, "600 K": 21, "900 K": 33}, "doping_at_that_power_factor_per_cm3": {"300 K": 1e+21, "600 K": 1e+21, "900 K": 7e+20}, "seebeck_coefficient_at_that_power_factor_microvolt_per_K": {"300 K": -51, "600 K": -87, "900 K": -129}, "with_a_coefficient_of_at_least_100_microvolt_per_K": {"highest_power_factor_over_relaxation_time_1e10_W_per_m_K2_s": {"300 K": 5.4, "600 K": 20}, "doping_at_that_power_factor_per_cm3": {"300 K": 7e+19, "600 K": 7e+20}, "seebeck_coefficient_at_that_power_factor_microvolt_per_K": {"300 K": -149, "600 K": -100}}, "gap_of_these_bands_eV": 2.63}, "ground_state": {"method": "r²SCAN+rVV10", "program": "dft", "energy_above_hull_meV_per_atom": 0, "magnetic_order": "none"}, "notes_on_the_results": {"notes": ["The bands are r²SCAN's, corrected by a fit to HSE06's own levels at 36 k-points. Near the edges the fit misses a point that is left out of it by about 2 meV, on average.", "The bands have a gap of 2.63 eV, against a gap of 2.14 eV in r²SCAN with spin–orbit coupling.", "Within 0.3 eV of their bottom, the conduction bands have minima at the zone-boundary point k = (0, 1, 0) (one valley) and at Γ (one valley, 0.21 eV higher). Here k is in the reciprocal axes of the conventional cell. Valleys with a barrier of under 15 meV between them count as one.", "The highest power factor is sought among the dopings of 10¹⁷ to 10²¹ per cm³ that give the coefficient the carriers' own sign, and leave the Fermi level within 0.5 eV of the gap. At 300 and 600 K it is still rising at one of those limits. At 300 and 600 K its coefficient is under 100 μV/K in size, so the carriers' own conduction of heat would leave a poor thermoelectric."]}, "run_times": {"this_property": ["r²SCAN single point, 2 runs (10 atoms): 7 s (32 k-points) and 10 s (135 k-points) on 4 vCPUs (AMD EPYC).", "r²SCAN single point with band energies, 2 runs (10 atoms, 32 k-points): 11 s (bands at 16 k-points) and 20 s (bands at 61 k-points) on 4 vCPUs (AMD EPYC).", "r²SCAN+SOC single point with band energies, 6 runs (10 atoms, 32 k-points): from 10 s (bands at 6 k-points) to 52 s (bands at 111 k-points) on 16 vCPUs (Intel Xeon), summing to 2.1 min.", "Gaussian-process model of a hybrid's correction to the bands, 3 runs: 1 s each on 4 vCPUs (AMD EPYC), summing to 3 s.", "HSE06+SOC single point with band energies, 2 runs (10 atoms, 16 k-points, light settings): 74 s (bands at 18 k-points) and 87 s (bands at 12 k-points) on 16 vCPUs.", "BoltzTraP2, band interpolation and Boltzmann transport (10 atoms, 8 bands, 133 irreducible k-points): 3 s on 4 vCPUs (AMD EPYC).", "BoltzTraP2, band interpolation and search for valleys (10 atoms, 8 bands, 133 irreducible k-points): 2 s on 4 vCPUs (AMD EPYC).", "Together these used 81 vCPU-minutes."]}}